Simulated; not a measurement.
{"series": "Responses to fields and strains: Hf0.5Zr0.5O2 with 4 Sc on cation sites and 2 anion vacancies, in a cell of 32 formula units, as a (001) film", "what_changes": "the strain", "about": "These values are gathered from the members' own records, and the series may have further members that aren't given here. A pair of members is compared in the methods that have both. The methods disagree on it if two put it in opposite orders, each by more than any stated margin, and it's otherwise too close to tell if one is within that margin. Signs are counted likewise. A percentage is null where the mean size is within the margin. Agreement between methods doesn't show that they're right.", "quantities": [{"quantity": "the polar phase's static permittivity normal to the film", "methods_and_checks": ["DFT, for one domain at 0 K, from structures that the learned potential PET-MAD proposed. Each functional has its own relaxations. Against measurements, the static permittivity of stress-free cells in r²SCAN+rVV10 had errors of −31 to +145% (8 values) in HfO2 and its alloys and −11 to +27% (6 values) in ZrO2 and its alloys."], "members": [{"member": "-2%", "note": "In every method the polar cell lies 25 to 36% of the way from the pure phase to the tetragonal phase, so its piezoelectric constants can be far from an undistorted one's.", "r²SCAN+rVV10": 37.7, "r²SCAN": 38.8, "PBEsol": 39.4, "LDA": 40.6}, {"member": "0%", "note": "In LDA the polar cell lies 30% of the way from the pure phase to the tetragonal phase, so its piezoelectric constants can be far from an undistorted one's.", "r²SCAN+rVV10": 37.3, "r²SCAN": 34.2, "PBEsol": 36.7, "LDA": 36.7}, {"member": "2%", "note": "In r²SCAN the polar cell lies 26% of the way from the pure phase to the tetragonal phase, so its piezoelectric constants can be far from an undistorted one's.", "r²SCAN+rVV10": 33.0, "r²SCAN": 33.3, "PBEsol": 33.3, "LDA": 34.4}], "agreement": {"margin": 0.4, "all methods": {"on_each_member's_sign": {"agree": 3, "disagree": 0}, "on_each_pair's_order": {"agree": 2, "disagree": 0, "too_close_to_tell": 1}}, "r²SCAN against r²SCAN+rVV10": {"on_each_member's_sign": {"agree": 3, "disagree": 0}, "on_each_pair's_order": {"agree": 2, "disagree": 0, "too_close_to_tell": 1}, "mean_difference": -0.567, "mean_absolute_difference_as_percent_of_the_mean_size": 4.2, "mean_absolute_difference_in_changes_between_members_as_percent_of_their_mean_size": 89.4}, "PBEsol against r²SCAN+rVV10": {"on_each_member's_sign": {"agree": 3, "disagree": 0}, "on_each_pair's_order": {"agree": 2, "disagree": 0, "too_close_to_tell": 1}, "mean_difference": 0.467, "mean_absolute_difference_as_percent_of_the_mean_size": 2.4, "mean_absolute_difference_in_changes_between_members_as_percent_of_their_mean_size": 48.9}, "LDA against r²SCAN+rVV10": {"on_each_member's_sign": {"agree": 3, "disagree": 0}, "on_each_pair's_order": {"agree": 2, "disagree": 0, "too_close_to_tell": 1}, "mean_difference": 1.23, "mean_absolute_difference_as_percent_of_the_mean_size": 4.5, "mean_absolute_difference_in_changes_between_members_as_percent_of_their_mean_size": 74.5}}}, {"quantity": "the polar phase's e33, in C/m²", "methods_and_checks": ["DFT, for one domain at 0 K, from structures that the learned potential PET-MAD proposed. Each functional has its own relaxations. Signs are for an axis along the polarisation, as counted from the fluorite structure. This quantity wasn't checked against measurements in HfO2 or ZrO2."], "members": [{"member": "-2%", "note": "In every method the polar cell lies 25 to 36% of the way from the pure phase to the tetragonal phase, so its piezoelectric constants can be far from an undistorted one's.", "r²SCAN+rVV10": 0.85, "r²SCAN": 1.27, "PBEsol": 0.86, "LDA": 0.76}, {"member": "0%", "note": "In LDA the polar cell lies 30% of the way from the pure phase to the tetragonal phase, so its piezoelectric constants can be far from an undistorted one's.", "r²SCAN+rVV10": -0.46, "r²SCAN": -0.57, "PBEsol": -0.6, "LDA": -0.07}, {"member": "2%", "note": "In r²SCAN the polar cell lies 26% of the way from the pure phase to the tetragonal phase, so its piezoelectric constants can be far from an undistorted one's.", "r²SCAN+rVV10": -1.47, "r²SCAN": -1.5, "PBEsol": -1.52, "LDA": -1.4}], "agreement": {"margin": 0.015, "all methods": {"on_each_member's_sign": {"agree": 3, "disagree": 0}, "on_each_pair's_order": {"agree": 3, "disagree": 0}}, "r²SCAN against r²SCAN+rVV10": {"on_each_member's_sign": {"agree": 3, "disagree": 0}, "on_each_pair's_order": {"agree": 3, "disagree": 0}, "mean_difference": 0.0933, "mean_absolute_difference_as_percent_of_the_mean_size": 20.1, "mean_absolute_difference_in_changes_between_members_as_percent_of_their_mean_size": 22.8}, "PBEsol against r²SCAN+rVV10": {"on_each_member's_sign": {"agree": 3, "disagree": 0}, "on_each_pair's_order": {"agree": 3, "disagree": 0}, "mean_difference": -0.06, "mean_absolute_difference_as_percent_of_the_mean_size": 7.2, "mean_absolute_difference_in_changes_between_members_as_percent_of_their_mean_size": 6.5}, "LDA against r²SCAN+rVV10": {"on_each_member's_sign": {"agree": 3, "disagree": 0}, "on_each_pair's_order": {"agree": 3, "disagree": 0}, "mean_difference": 0.123, "mean_absolute_difference_as_percent_of_the_mean_size": 19.8, "mean_absolute_difference_in_changes_between_members_as_percent_of_their_mean_size": 20.7}}}, {"quantity": "the polar phase's d33 with its plane clamped, in pm/V", "methods_and_checks": ["DFT, for one domain at 0 K, from structures that the learned potential PET-MAD proposed. Each functional has its own relaxations. Signs are for an axis along the polarisation, as counted from the fluorite structure. This quantity wasn't checked against measurements in HfO2 or ZrO2."], "members": [{"member": "-2%", "note": "In every method the polar cell lies 25 to 36% of the way from the pure phase to the tetragonal phase, so its piezoelectric constants can be far from an undistorted one's.", "r²SCAN+rVV10": 2.14, "r²SCAN": 2.93, "PBEsol": 2.3, "LDA": 1.74}, {"member": "0%", "note": "In LDA the polar cell lies 30% of the way from the pure phase to the tetragonal phase, so its piezoelectric constants can be far from an undistorted one's.", "r²SCAN+rVV10": -1.02, "r²SCAN": -1.38, "PBEsol": -1.47, "LDA": -0.17}, {"member": "2%", "note": "In r²SCAN the polar cell lies 26% of the way from the pure phase to the tetragonal phase, so its piezoelectric constants can be far from an undistorted one's. The polar phase's softest strain has a modulus of 39 GPa in r²SCAN+rVV10, 30 GPa in r²SCAN, 36 GPa in PBEsol and 48 GPa in LDA, so the constants d that involve it are uncertain.", "r²SCAN+rVV10": -4.27, "r²SCAN": -4.81, "PBEsol": -4.78, "LDA": -3.84}], "agreement": {"margin": 0.05, "all methods": {"on_each_member's_sign": {"agree": 3, "disagree": 0}, "on_each_pair's_order": {"agree": 3, "disagree": 0}}, "r²SCAN against r²SCAN+rVV10": {"on_each_member's_sign": {"agree": 3, "disagree": 0}, "on_each_pair's_order": {"agree": 3, "disagree": 0}, "mean_difference": -0.0367, "mean_absolute_difference_as_percent_of_the_mean_size": 22.7, "mean_absolute_difference_in_changes_between_members_as_percent_of_their_mean_size": 20.7}, "PBEsol against r²SCAN+rVV10": {"on_each_member's_sign": {"agree": 3, "disagree": 0}, "on_each_pair's_order": {"agree": 3, "disagree": 0}, "mean_difference": -0.267, "mean_absolute_difference_as_percent_of_the_mean_size": 15.1, "mean_absolute_difference_in_changes_between_members_as_percent_of_their_mean_size": 10.5}, "LDA against r²SCAN+rVV10": {"on_each_member's_sign": {"agree": 3, "disagree": 0}, "on_each_pair's_order": {"agree": 3, "disagree": 0}, "mean_difference": 0.293, "mean_absolute_difference_as_percent_of_the_mean_size": 22.6, "mean_absolute_difference_in_changes_between_members_as_percent_of_their_mean_size": 19.5}}}, {"quantity": "the monoclinic phase's static permittivity normal to the film, with its long axis (when stress-free) along the film's normal and its twofold axis in the film's plane", "methods_and_checks": ["DFT, for one domain at 0 K, from structures that the learned potential PET-MAD proposed. Each functional has its own relaxations. Against measurements, the static permittivity of stress-free cells in r²SCAN+rVV10 had errors of −31 to +145% (8 values) in HfO2 and its alloys and −11 to +27% (6 values) in ZrO2 and its alloys."], "members": [{"member": "-2%", "r²SCAN+rVV10": 15.3, "r²SCAN": 15.6, "PBEsol": 15.9, "LDA": 15.1}, {"member": "0%", "r²SCAN+rVV10": 15.6, "r²SCAN": 16.0, "PBEsol": 16.3, "LDA": 15.4}], "agreement": {"margin": 0.2, "all methods": {"on_each_member's_sign": {"agree": 2, "disagree": 0}, "on_each_pair's_order": {"agree": 1, "disagree": 0}}, "r²SCAN against r²SCAN+rVV10": {"on_each_member's_sign": {"agree": 2, "disagree": 0}, "on_each_pair's_order": {"agree": 1, "disagree": 0}, "mean_difference": 0.35, "mean_absolute_difference_as_percent_of_the_mean_size": 2.3, "mean_absolute_difference_in_changes_between_members_as_percent_of_their_mean_size": 33.3}, "PBEsol against r²SCAN+rVV10": {"on_each_member's_sign": {"agree": 2, "disagree": 0}, "on_each_pair's_order": {"agree": 1, "disagree": 0}, "mean_difference": 0.65, "mean_absolute_difference_as_percent_of_the_mean_size": 4.2, "mean_absolute_difference_in_changes_between_members_as_percent_of_their_mean_size": 33.3}, "LDA against r²SCAN+rVV10": {"on_each_member's_sign": {"agree": 2, "disagree": 0}, "on_each_pair's_order": {"agree": 1, "disagree": 0}, "mean_difference": -0.2, "mean_absolute_difference_as_percent_of_the_mean_size": 1.3, "mean_absolute_difference_in_changes_between_members_as_percent_of_their_mean_size": 0.0}}}]}